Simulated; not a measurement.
{"formula": "BaAl4S7", "space_group": "Pmn2_1", "property": "point defect", "of": {"defect": "interstitial H"}, "method": {"name": "HSE06 supercell at one k-point, with the atoms held where r²SCAN left them after a search in PBEsol, and corrected for its size", "program": "VASP 6.6.1, with our DFT code for the band gap and the permittivities, and pydefect 0.10.1 for the correction", "known_error": "Hydrogen's levels were 0.09 eV from measured ones on average in eight semiconductors, though in wide gaps it came out deep where a shallow state is also seen."}, "notes": ["Charges from +1 to −1 were calculated, in a supercell of 96 atoms whose images lie 12.5 Å apart. There, at one mean-value k-point, away from Γ, VASP relaxed eleven defect structures with PBEsol, and then, with r²SCAN, the best at each charge that the defect held. A relaxation stops, often at its first step in the second functional, once it is predicted to gain under 4 meV more in the first or 8 meV in the second, and that gain is counted. One that runs out of steps may have up to 50 meV left. The size correction (after Kumagai and Oba) uses a static permittivity of 11.4 to 14.5 by axis.", "Only its likeliest places were calculated, so a lower one may have been missed. Only the nearest neighbours are listed, so longer bonds may be left out.", "The remaining notes are on the crystal's structure and ground state.", "The gap in r²SCAN is typically 20 to 30% too narrow, by our tests."], "caution": "Some of these results are doubtful; see the notes after them.", "structure": {"cell": {"a": 14.908, "b": 6.253, "c": 5.924}, "sites": [["Ba", "2a", 0, 0.1566, 0], ["Al", "4b", 0.1194, 0.6711, 0.4009], ["Al", "4b", 0.2479, 0.1848, 0.4179], ["S", "2a", 0, 0.856, 0.5152], ["S", "4b", 0.1168, 0.3283, 0.5058], ["S", "4b", 0.1193, 0.6939, 0.0232], ["S", "4b", 0.2511, 0.1672, 0.0286]], "relaxed_in": "r²SCAN", "starting_structure": "a measured one from the Crystallography Open Database"}, "values": {"host_band_gap_eV": 4.15, "stable_charges": [1, -1], "transition_levels": [{"charges": "+1/-1", "above_valence_band_eV": 2.37, "below_conduction_band_eV": 1.78}]}, "ground_state": {"method": "r²SCAN", "program": "our DFT code", "energy_above_hull_meV_per_atom": 0, "magnetic_order": "none"}, "notes_on_the_results": {"notes": ["VASP then ran HSE06 on four of the defect's structures and on the perfect cell, with the atoms held. Those are the states that were stable in r²SCAN or might become so, and the hybrid hasn't tested any other charge. The valence-band top is the perfect cell's highest level, moved by r²SCAN's step from its k-point to the true top, and the gap of 4.2 eV is HSE06's by our DFT code.", "As the Fermi level rises through the gap, the defect's charge goes from +1 to −1. (+1/−1) lies 2.37 eV above the valence-band top and 1.78 eV below the conduction-band bottom. It takes more than one electron at once (negative U), and there the charge 0 lies 1.30 eV higher.", "Counting from the valence-band top, the study from r²SCAN's energies, in the same gap, has (+1/−1) at 2.35 eV.", "At a charge of +1, it has 1 S at 1.35 Å. At a charge of −1, it has 2 Al at 1.68 to 1.79 Å.", "HSE06 often makes so wide a gap too narrow, by a few tenths of an eV or, in the widest, by over 2 eV, so levels may lie further from one edge or both than is given, and one just inside the true gap may be missed."]}, "run_times": {"this_property": ["Our DFT code, r²SCAN single point (24 atoms, 18 k-points): 18 s on 4 vCPUs (AMD EPYC).", "Our DFT code, HSE06 single point with band energies (24 atoms, 12 k-points, bands at 3 k-points): 92 s on 16 vCPUs (AMD EPYC).", "Our DFT code, r²SCAN single point with band energies (24 atoms, 36 k-points, bands at 4 k-points): 26 s on 4 vCPUs (AMD EPYC).", "Our DFT code, r²SCAN DFPT Γ-point phonons, permittivity and Born charges with their ground state (24 atoms, 18 k-points, further k-points of its own for the field's response): 72 s on 16 vCPUs (AMD EPYC).", "Our DFT code, r²SCAN DFPT Γ-point phonons with their ground state (24 atoms, 72 k-points): 2.1 min on 16 vCPUs (AMD EPYC).", "pydefect, finite-size charge corrections, 19 runs: 2 to 7 s each on 4 vCPUs, summing to 69 s.", "Its runs, timed or not, include those on the perfect crystal, and the semilocal search for the defect's structures."]}}